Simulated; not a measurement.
{"formula": "Sc7NCl12", "space_group": "R-3", "property": "relaxed structure and formation energy", "method": {"name": "r²SCAN", "program": "dft", "known_error": "On oxides and halides in our tests, it missed measured formation enthalpies by 0.07 eV per atom and volumes by 1% on average. Its competing phases and elements may have used any of our builds. Put on one zero, their energies agreed within 0.13 meV per atom in nine of ten, but about one magnetic run in fifty ended in another state."}, "notes": ["The hull is built from a list of measured and predicted phases of these elements, in the same method. Most of those were relaxed by a learned potential and then loosely by DFT, which in a few left the potential's cell as it was.", "In our tests the cohesive energies of 22 transition metals missed by 0.4 eV per atom on average, and a compound carries its elements' errors in proportion.", "A label such as Sc1 counts that element's sites, in the structure's order.", "The formation energy is relative to hcp Sc (ferromagnetic in r²SCAN, unlike the real metal; the moments lower that metal by about 40 meV per Sc atom), N₂ molecules and Cl₂ molecules.", "Our list of phases has no other structure of this formula, so none was compared.", "Without a U, r²SCAN can turn an insulating oxide or halide with moments into a metal.", "r²SCAN can give a metal moments that are too large, or that the real one lacks, and can choose the wrong order."], "caution": "Some of these results are doubtful; see the notes after them.", "structure": {"cell": {"a": 12.966, "c": 8.782}, "sites": [["Sc", "3a", 0, 0, 0], ["Sc", "18f", 0.0432, 0.1581, 0.3574], ["N", "3b", 0, 0, 0.5], ["Cl", "18f", 0.0242, 0.5859, 0.1625], ["Cl", "18f", 0.0499, 0.1786, 0.8313]], "relaxed_in": "r²SCAN", "before_relaxation": {"source": "a calculated one from the Materials Project", "space_group": "R-3", "cell": {"a": 12.991, "c": 8.79}, "sites": [["Sc", "3a", 0, 0, 0], ["Sc", "18f", 0.0433, 0.1582, 0.357], ["N", "3b", 0, 0, 0.5], ["Cl", "18f", 0.0242, 0.5859, 0.1629], ["Cl", "18f", 0.0502, 0.179, 0.8317]]}}, "values": {"formation_energy_eV_per_atom": -2.234, "energy_above_hull_meV_per_atom": 0, "cohesive_energy_eV_per_atom": 4.66, "band_gap_eV": 0.0, "states_at_fermi_level_per_eV_per_atom": 0.16, "unenhanced_sommerfeld_coefficient_mJ_per_K2_per_mol_of_atoms": 0.38, "density_g_per_cm3": 2.94, "volume_Å3_per_atom": 21.31, "magnetic_order": "ferrimagnetic", "kind_of_order_is_decided_in_this_method": true, "net_moment_μB_per_formula_unit": 0.01, "dimensions_of_bonding": 3, "is_polar": false, "nearest_neighbours_Å": {"Sc–N": 2.22, "Sc–Cl": 2.52}, "neighbours": {"Sc1": "6 Cl at 2.55 Å [ScCl₆ octahedron]", "Sc2": "1 N at 2.22 Å, 5 Cl at 2.52 to 2.82 Å and 4 Sc (2 at 3.11 and 2 at 3.18 Å) [ScNCl₅ octahedron, uneven bonds, angles 81 to 98°]", "N": "6 Sc at 2.22 Å", "Cl1": "3 Sc (1 at 2.52, 1 at 2.56 and 1 at 2.82 Å)", "Cl2": "3 Sc (1 at 2.55, 1 at 2.56 and 1 at 2.58 Å)"}, "lowest_mixture_of_other_formulas": [{"formula": "Sc4NCl6", "space_group": "Pbam", "share_of_atoms": 0.55, "formation_energy_eV_per_atom": -2.246, "structure_is_from": "the Materials Project"}, {"formula": "Sc2Cl3", "space_group": "Pbam", "share_of_atoms": 0.25, "formation_energy_eV_per_atom": -2.037, "structure_is_from": "our own calculations"}, {"formula": "ScCl3", "space_group": "R-3", "share_of_atoms": 0.2, "formation_energy_eV_per_atom": -2.446, "structure_is_from": "the Materials Project"}], "energy_above_that_mixture_meV_per_atom": 0}, "notes_on_the_results": {"notes": ["A learned potential took the relaxation's first steps, and DFT finished it. Its relaxation looked for no distortion of lower symmetry, except any that an order of spins or orbitals brings. A separate calculation of its harmonic phonons, in the same method, gave an imaginary mode. That may mean that the crystal would distort at 0 K, but in a metal or a magnet it can also be only an error of that calculation. These values are for the structure as given.", "The states at the Fermi level are averaged over about 0.1 eV. Its bands overlap so little that this average may be what gives it most of them, so they and the Sommerfeld coefficient are only rough.", "Through its 6 Cl, Sc1 shares edges with 6 Sc. Through its 1 N and 5 Cl, Sc2 shares edges with 6 Sc, and corners with 3 Sc (Sc–N/Cl–Sc 174 to 180°).", "The relaxed crystal is itself among the listed phases, one from the Materials Project, and the Materials Project or the COD lists a sample in its space group.", "It has no gap, as the valence and conduction bands overlap, by at least 0.07 eV."]}, "run_times": {"relaxation_and_ground_state": ["r²SCAN single point, 2 runs (20 atoms): 12 s (4×4×4 k-mesh, light settings) and 21 s (3×3×3 k-mesh, spin-polarised) on 4 vCPUs (AMD EPYC).", "r²SCAN single point, 8 runs: from 10 s (20 atoms, 4×4×4 k-mesh, spin-polarised, light settings) to 44 s (40 atoms, 32 k-points, spin-polarised, light settings) on 16 vCPUs, summing to 2.8 min.", "r²SCAN relaxation, 3 runs (20 atoms): from 16 s (5×5×5 k-mesh, 4 steps) to 17 s (5×5×5 k-mesh, spin-polarised, 2 steps) on 16 vCPUs (AMD EPYC), summing to 50 s.", "r²SCAN single point with band energies, 3 runs (20 atoms, 6×6×6 k-mesh, spin-polarised): from 25 s (bands at 19 k-points) to 39 s (bands at 48 k-points) on 16 vCPUs (AMD EPYC), summing to 1.7 min.", "Together these used 88 vCPU-minutes."]}}